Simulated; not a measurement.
{"formula": "HfPd3In2", "space_group": "Cmmm", "property": "plasma frequency and Fermi velocity", "method": {"name": "r²SCAN", "program": "The DFT code and BoltzTraP2 26.3.1", "known_error": "In our tests on 28 metals, its plasma frequencies missed the measured ones by 13% in the median and were mostly too high, most of all in the magnets Fe and FeSn, at 1.7 and 2.6 times the measured."}, "notes": ["BoltzTraP2 interpolated the bands from 2940 irreducible k-points. The sums over the Fermi surface are at 300 K, without spin–orbit coupling. The plasma frequency is Drude's, unscreened. All electrons are taken to have one mean free path λ, which isn't calculated. Correlations that make electrons heavier are left out."], "values": {"plasma_frequency_eV": 3.68, "rms_fermi_velocity_1e5_m_per_s": 5.44, "resistivity_times_mean_free_path_1e-16_ohm_m2": 21.1, "lowest_plasma_frequency_eV": 2.61, "highest_plasma_frequency_eV": 4.16, "resistivity_times_mean_free_path_along_best_axis_1e-16_ohm_m2": 17.2, "resistivity_times_mean_free_path_along_worst_axis_1e-16_ohm_m2": 38.1}, "structure": {"cell": {"a": 4.684, "b": 14.029, "c": 6.498}, "sites": [["Hf", "4i", 0, 0.1609, 0], ["Pd", "4k", 0, 0, 0.2556], ["Pd", "8n", 0, 0.3257, 0.2292], ["In", "2b", 0.5, 0, 0], ["In", "2c", 0.5, 0, 0.5], ["In", "4j", 0, 0.1694, 0.5]], "relaxed_in": "r²SCAN", "starting_structure": "a calculated one from the Alexandria database"}, "ground_state": {"method": "r²SCAN", "program": "dft", "energy_above_hull_meV_per_atom": 32, "magnetic_order": "none"}, "notes_on_the_results": {"notes": ["The plasma frequency is 4.16 eV along c, 4.08 along a and 2.61 along b, with a root mean square of 3.68. On their own k-mesh, these sums have 0.31 states per eV and atom at the Fermi level.", "The resistivity times λ is 17.2 × 10⁻¹⁶ Ω m² along a, 17.3 along c and 38.1 along b, with a harmonic mean of 21.1."]}, "run_times": {"this_property": ["r²SCAN single point with band energies, 12 runs (12 atoms, 192 k-points): from 15 s (bands at 72 k-points) to 45 s (bands at 980 k-points) on 16 vCPUs (AMD EPYC), summing to 5.5 min.", "BoltzTraP2, band interpolation and Boltzmann transport, 5 runs (12 atoms, 7 bands): from 3 s (72 irreducible k-points) to 42 s (2,940 irreducible k-points) on 4 vCPUs (AMD EPYC), summing to 62 s.", "Together these used 93 vCPU-minutes."]}}